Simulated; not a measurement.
{"guest": "W", "face": "ScSi(010)", "about": "W in place of Sc, from the face inwards. That bears on whether it gathers at the face of a growing film of ScSi, or is buried in it. The face was cut from the crystal with a = 3.98, b = 9.87, c = 3.66 Å, with Sc outermost.", "method": "Plane-wave PAW DFT in VASP 6.6.1, with its usual datasets at 450 eV. rev-vdW-DF2 made the structures, from the proposals of the learned potential PET-MAD. RPBE, BEEF-vdW and r²SCAN+rVV10 are single points on those, with all lengths scaled to each one's own lattice. The face is an ideal one, in a small cell with no other defect, and energies are electronic unless they say otherwise. The slab is Sc24Si24, 12.5 Å thick with its lowest 16 atoms held, in a cell of 0.58 nm² by 26.1 Å. Its k-mesh is 3×3 for structures and 4×4 shifted for energies, which are extrapolated from a Gaussian smearing of 0.2 eV, and have a dipole correction. The slab's runs have no spin, and each state was tested for a magnet from one start in rev-vdW-DF2. Against rev-vdW-DF2's, lengths are +1.2% in RPBE, +0.1% in BEEF-vdW, +0.2% in r²SCAN+rVV10. The guest is counted from solid W, and the atom that it replaces from solid Sc, which needn't be in equilibrium with this compound.", "search": "One Sc atom was replaced in each of 3 of its planes. At each site, PET-MAD relaxed 32 starts up to 1.5 Å off the site, and DFT the lowest one or two that stayed within 2.4 Å of it and left the other atoms on theirs. Any structure in which whole planes of the film had slid was set aside, even if lower, since these values are for the unfaulted film. The guest may be lower between the atoms, on top of the face, or where a neighbour has filled the site, none of which is sought here, and nor is any barrier.", "known_errors": ["Our check against measurements, mostly quoted ones, had only lone atoms in pure metals, with no halogen and only two on a lattice site. It added the interstitials' zero-point energies. For the deepest H's energy against the enthalpy of solution in the bulk, in 14 cases (H), rev-vdW-DF2 was off by a mean 0.11 eV (24% of their mean size), and by 21% in the changes between them, which met our mark. The first figure is 42% in RPBE, 52% in BEEF-vdW and 23% in r²SCAN+rVV10. For the face's state against the deepest, beside the enthalpy of segregation, in 15 cases (C, S, Si and H), rev-vdW-DF2 was off by a mean 0.29 eV (23% of their mean size), and by 56% in the changes between them, which missed our mark. The first figure is 25% in RPBE, 25% in BEEF-vdW and 30% in r²SCAN+rVV10. Those on a lattice site were off by 0.70 eV (50%) and 0.75 eV (79%), against measurements that we had marked beforehand as weak.", "In random samples, the differences between a case's states and tops moved by a mean 0.01 eV (1% of their mean size) and at most 0.10 eV, in 174 cases, with two more k-points each way in rev-vdW-DF2. Lone atoms' formation energies then moved by a mean 0.01 eV (1% of their mean size) and at most 0.14 eV, in 171 cases. The Bader charges' grid wasn't tested.", "Our DFT code, a second code with its own datasets, differed on the energies between states and tops by a mean 0.02 eV (1% of their mean size) and at most 0.14 eV, in 122 cases, and in r²SCAN+rVV10 by a mean 0.02 eV (1% of their mean size) and at most 0.15 eV, in 122 cases. It didn't repeat the formation energies.", "On lattice sites, a larger slab moved those differences in rev-vdW-DF2 by a mean 0.11 eV (13% of their mean size) and at most 0.53 eV, in 18 cases, and the formation energies by a mean 0.09 eV (5% of their mean size) and at most 0.59 eV, in 20 cases.", "Between the atoms, a larger slab moved those differences in rev-vdW-DF2 by a mean 0.08 eV (4% of their mean size) and at most 0.37 eV, in 9 cases, and the formation energies by a mean 0.05 eV (4% of their mean size) and at most 0.20 eV, in 9 cases.", "With three times the starts, on the same potential, 1 of 119 states and 1 of 15 tops were new or over 0.05 eV lower."], "sites": [{"site_under_the_outermost_atoms_Å": 0.0, "the_guest_lies": "in the site", "formation_energy_eV": {"rev-vdW-DF2": 2.54, "RPBE": 2.4, "BEEF-vdW": 2.46, "r²SCAN+rVV10": 2.73, "range": "0.33 eV, 13% of their mean size", "signs": "agree"}, "energy_over_that_at_4.8_Å_eV": {"rev-vdW-DF2": 0.52, "RPBE": 0.41, "BEEF-vdW": 0.55, "r²SCAN+rVV10": 0.49, "range": "0.14 eV, 28% of their mean size", "signs": "agree"}, "in_rev-vdW-DF2": {"move_off_the_site_Å": 0.41, "height_over_the_clean_face's_outermost_atoms_Å": -0.41, "nearest_neighbours_Å": {"Si": [2.63, 2.63, 2.64, 2.64, 2.64, 2.64], "Sc": [2.87, 2.87]}, "bader_charge_e": -0.03, "largest_move_of_a_film_atom_Å": 0.09, "it_and_its_neighbours_Å": "W 0.00 0.00 -0.41; Si -2.00 0.00 -2.12; Si 2.00 0.00 -2.12; Si -1.93 -1.79 -0.33; Si -1.93 1.79 -0.33; Si 1.93 -1.79 -0.33; Si 1.93 1.79 -0.33; Sc 0.00 -1.82 -2.62; Sc 0.00 1.83 -2.62"}}, {"site_under_the_outermost_atoms_Å": 2.6, "the_guest_lies": "in the site", "formation_energy_eV": {"rev-vdW-DF2": 2.2, "RPBE": 2.17, "BEEF-vdW": 2.08, "r²SCAN+rVV10": 2.43, "range": "0.35 eV, 16% of their mean size", "signs": "agree"}, "energy_over_that_at_4.8_Å_eV": {"rev-vdW-DF2": 0.18, "RPBE": 0.18, "BEEF-vdW": 0.18, "r²SCAN+rVV10": 0.2, "range": "0.02 eV, 11% of their mean size", "signs": "agree"}, "in_rev-vdW-DF2": {"move_off_the_site_Å": 0.09, "height_over_the_clean_face's_outermost_atoms_Å": -2.54, "nearest_neighbours_Å": {"Si": [2.67, 2.67, 2.67, 2.67, 2.71, 2.84, 2.84], "Sc": [3.07, 3.07]}, "bader_charge_e": 0.09, "largest_move_of_a_film_atom_Å": 0.14, "it_and_its_neighbours_Å": "W 0.00 0.00 -2.54; Si -1.93 -1.80 -2.16; Si 1.93 -1.80 -2.17; Si -1.93 1.80 -2.17; Si 1.93 1.80 -2.17; Si 0.00 0.00 -5.25; Si -1.95 0.00 -0.47; Si 1.95 0.00 -0.47; Sc 0.00 -1.84 -0.08; Sc 0.00 1.84 -0.08"}}, {"site_under_the_outermost_atoms_Å": 4.8, "the_guest_lies": "in the site", "formation_energy_eV": {"rev-vdW-DF2": 2.02, "RPBE": 1.99, "BEEF-vdW": 1.9, "r²SCAN+rVV10": 2.24, "range": "0.34 eV, 17% of their mean size", "signs": "agree"}, "in_rev-vdW-DF2": {"move_off_the_site_Å": 0.12, "height_over_the_clean_face's_outermost_atoms_Å": -4.94, "nearest_neighbours_Å": {"Si": [2.61, 2.67, 2.67, 2.67, 2.67, 2.85, 2.85], "Sc": [3.21, 3.21]}, "bader_charge_e": 0.11, "largest_move_of_a_film_atom_Å": 0.25, "it_and_its_neighbours_Å": "W 0.00 0.00 -4.94; Si 0.00 0.00 -2.32; Si -1.92 1.80 -5.39; Si 1.92 1.80 -5.39; Si 1.92 -1.80 -5.39; Si -1.92 -1.80 -5.39; Si -1.95 0.00 -7.01; Si 1.96 0.00 -7.01; Sc 0.00 1.84 -7.57; Sc 0.00 -1.84 -7.57"}}], "doubts": ["Some of these results are doubtful; see the notes after them."], "notes_on_the_results": {"doubts": ["The state at 2.6 Å may be a magnet, as its test with spin gave no usable energy.", "The state at 4.8 Å may be a magnet, as its test with spin gave no usable energy."]}, "run_times": ["rev-vdW-DF2 single points on a crystal at several volumes in VASP, 3 runs (1 to 4 atoms): 403 to 665 s each on 16 vCPUs (AMD EPYC).", "RPBE single points on a crystal at several volumes in VASP, 3 runs (1 to 4 atoms): 21 to 237 s each on 16 vCPUs (AMD EPYC).", "BEEF-vdW single points on a crystal at several volumes in VASP, 3 runs (1 to 4 atoms): 228 to 801 s each on 16 vCPUs (AMD EPYC, Intel Xeon).", "r²SCAN+rVV10 single points on a crystal at several volumes in VASP, 3 runs (1 to 4 atoms): 94 to 716 s each on 16 vCPUs (AMD EPYC, Intel Xeon).", "a search with the learned potential PET-MAD, 4 runs (48 atoms): 28 to 45 s each on 16 vCPUs (AMD EPYC, Intel Xeon).", "rev-vdW-DF2 relaxation of a slab in VASP, with the learned potential PET-MAD choosing the steps, 5 runs (48 atoms): 479 to 656 s each on 16 vCPUs (AMD EPYC, Intel Xeon).", "rev-vdW-DF2 single point on a slab in VASP, with Bader's charges by critic2, 4 runs (48 atoms): 342 to 499 s each on 16 vCPUs (AMD EPYC, Intel Xeon).", "RPBE, BEEF-vdW and r²SCAN+rVV10 single points on a slab in VASP, 4 runs (48 atoms): 854 to 1,435 s each on 16 vCPUs (AMD EPYC, Intel Xeon).", "rev-vdW-DF2 test for spin in VASP, 4 runs (48 atoms): 1,075 to 4,244 s each on 16 vCPUs (AMD EPYC, Intel Xeon)."]}